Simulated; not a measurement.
{"formula": "C10H10N8Ni", "space_group": "P-1", "property": "orbital make-up of the electronic states", "method": {"name": "r²SCAN+rVV10, with Löwdin's projections of the states", "program": "our DFT code", "known_error": "In our tests on 61 crystals, our DFT code and VASP agreed within 0.05 eV on a centre and 1 point on a share nine times in ten, but another choice of orbitals often changes a share by 10 to 60% of itself, and typically moves a centre by 0.1 eV, or by 0.3 for an early metal's d and 0.7 for a metal's p."}, "notes": ["Our DFT code projects the states on free atoms' orbitals, made orthogonal by Löwdin's method, and our own script averages over energy, so counts and shares are approximate.", "A shell's centre is the mean energy of the middle 80% of its filled states, over all its element's atoms, and its marks are the means around their 10% and 90% points. Its count includes its share of the bonds, so a formally empty shell has one too.", "Energies are from the valence-band top, and states are counted down to −12 eV. A shell may have gaps between its marks, so its centre is a mean and needn't be a level. Weight in a distant band can pull a mark far out, and the centre too.", "The shares of the highest filled and the lowest empty state are means over any states that are degenerate with them. Those within 0.3 eV can differ, since a flatter band nearby can outweigh that state.", "The rest of the states lies in shells that aren't named, such as most elements' outer s, or in no orbital, as between the atoms. Most metals' empty p shells aren't projected on, so their neighbours' counts and shares take in part of that weight.", "The remaining notes are on the crystal's structure and ground state.", "r²SCAN makes azides too stable beside N₂. So an azide can seem stable though the real one would release energy by giving off N₂.", "Without a U, the gap in r²SCAN+rVV10 of a compound with moments on an open d shell can be several times too narrow.", "r²SCAN+rVV10 can choose the wrong magnetic order, or give one to a crystal that really has none."], "caution": "Some of these results are doubtful; see the notes after them.", "values": {"filled_shells": {"Ni 3d": {"electrons_per_atom": 8.3, "centre_eV": -1.73, "lower_mark_eV": -4.5, "upper_mark_eV": -0.4}, "C 2p": {"electrons_per_atom": 2.9, "centre_eV": -5.78, "lower_mark_eV": -10.7, "upper_mark_eV": -2.2}, "N 2p": {"electrons_per_atom": 3.3, "centre_eV": -5.08, "lower_mark_eV": -8.5, "upper_mark_eV": -0.8}, "H 1s": {"electrons_per_atom": 0.7, "centre_eV": -6.84, "lower_mark_eV": -11.1, "upper_mark_eV": -4.0}}, "shares_within_0.3_eV_of_the_valence_band_top_percent": {"N 2p": 58, "Ni 3d": 34, "C 2p": 2, "H 1s": 1, "the rest": 5}, "shares_within_0.3_eV_of_the_conduction_band_bottom_percent": {"Ni 3d": 36, "C 2p": 30, "N 2p": 29, "H 1s": 1, "the rest": 5}, "shares_of_the_highest_filled_state_percent": {"N 2p": 70, "Ni 3d": 26, "C 2p": 1, "the rest": 3}, "shares_of_the_lowest_empty_state_percent": {"Ni 3d": 56, "N 2p": 36, "C 2p": 4, "the rest": 4}}, "structure": {"cell": {"a": 7.963, "b": 8.867, "c": 10.142, "alpha": 83.84, "beta": 66.42, "gamma": 65.16}, "sites": [["Ni", "2i", 0.1994, 0.0194, 0.4759], ["C", "2i", 0.0787, 0.4448, 0.2254], ["C", "2i", 0.0875, 0.3361, 0.3337], ["C", "2i", 0.1686, 0.3795, 0.0835], ["C", "2i", 0.1957, 0.9397, 0.7744], ["C", "2i", 0.2519, 0.8445, 0.8794], ["C", "2i", 0.2607, 0.2077, 0.0556], ["C", "2i", 0.2649, 0.1079, 0.1704], ["C", "2i", 0.3277, 0.7068, 0.6237], ["C", "2i", 0.3532, 0.6728, 0.8526], ["C", "2i", 0.3878, 0.6027, 0.7232], ["N", "2i", 0.1097, 0.8594, 0.4115], ["N", "2i", 0.181, 0.1703, 0.3072], ["N", "2i", 0.1945, 0.7846, 0.2957], ["N", "2i", 0.2363, 0.8732, 0.6467], ["N", "2i", 0.2578, 0.1928, 0.5549], ["N", "2i", 0.279, 0.7113, 0.1842], ["N", "2i", 0.3803, 0.1588, 0.6027], ["N", "2i", 0.5001, 0.872, 0.3469], ["H", "2i", 0.0035, 0.5777, 0.2535], ["H", "2i", 0.0189, 0.381, 0.4461], ["H", "2i", 0.1168, 0.0742, 0.7912], ["H", "2i", 0.1672, 0.4607, -0.0042], ["H", "2i", 0.2178, 0.9036, 0.9804], ["H", "2i", 0.33, 0.152, 0.9463], ["H", "2i", 0.3387, -0.0265, 0.1532], ["H", "2i", 0.3522, 0.6585, 0.5208], ["H", "2i", 0.4029, 0.5958, 0.9313], ["H", "2i", 0.4603, 0.4688, 0.7003]], "relaxed_in": "r²SCAN+rVV10", "starting_structure": "a measured one from the Crystallography Open Database"}, "ground_state": {"method": "r²SCAN+rVV10", "program": "our DFT code", "energy_above_hull_meV_per_atom": 283, "magnetic_order": "antiferromagnetic"}, "notes_on_the_results": {"notes": ["What a shell has below the lowest energy that is counted, as in the 2s bands of N, O and F, is left out, so its count can be short. That limit may run through a band here, so the marks and centres of C 2p and H 1s may depend on it.", "The remaining notes are on the crystal's structure and ground state.", "Its volume ends 9% smaller and its cell's b ends 6% shorter than in the measured structure from which it began. The calculation leaves out thermal and zero-point expansion."]}, "run_times": {"this_property": ["Our DFT code, r²SCAN+rVV10 single point with density of states (116 atoms, 3×3×3 k-mesh, 210-point k-mesh for the density of states, spin-polarised): 22 min on 16 vCPUs (AMD EPYC)."]}}